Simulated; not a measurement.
{"title": "HBr splitting its H–Br bond, from starts over In and O, on bare bixbyite In₂O₃(111)", "sort": "an etchant's dissociation", "process": "chemical etching, by neutral molecules or atoms in a vacuum, with no ions, light or solvent", "equation": "the surface + HBr(g) → Br (on 3 In) + H (on 1 O)", "notation": "A star marks an atom that is bound to the rest of the solid, a dot a dangling bond, and (g) one molecule or atom in the gas.", "surface": "bare bixbyite In₂O₃(111).", "molecules": ["HBr, hydrogen bromide"], "series": [{"series": "A molecule parts over two of the surface's atoms (the proton's relay: none; the surface: bare bixbyite In₂O₃(111); the atoms to which its halves are drawn: In and O)", "what_changes": "the etchant", "here": "HBr"}, {"series": "A molecule parts over two of the surface's atoms (the etchant: HBr; the proton's relay: none; the atoms to which its halves are drawn: a cation and O)", "what_changes": "the surface and its site", "here": "bare bixbyite In₂O₃(111); In and O"}, {"series": "A molecule parts over two of the surface's atoms (the etchant: HBr; the proton's relay: none; the surface: bare bixbyite In₂O₃(111); the atoms to which its halves are drawn: In and O; the earlier steps' gas: HBr)", "what_changes": "the number of earlier steps on that atom", "here": "0"}], "method": {"slab": "The slab was cut from the bulk crystal, with 3 trilayers, of which the lowest is held. Its back is bare and relaxed. For this record DFT relaxed all but the 40 held atoms of the slab's 120 (In₄₈O₇₂), in a periodic cell of 14.32 by 14.32 Å at 120° (1.78 nm²) that is 25 Å high.", "dft": "Plane-wave PAW DFT in our DFT code, with a cutoff of 540 eV (around which the plane waves fade out), the Γ point alone, Gaussian smearing of 0.01 eV and a dipole correction. Each gas is one molecule in a box, at the same cutoff. Structures were converged on r²SCAN+rVV10's own forces, to 0.03 eV/Å unless a doubt says otherwise, by our optimiser, in which a learned potential only chooses the next point. Each energy is then a single point with a search for lower electronic states, magnetic ones included. The values in HSE06-D3(BJ), rev-vdW-DF2, RPBE and ωB97M-V are such single points on r²SCAN+rVV10's structures, and not those methods' own minima or saddles. RPBE has no dispersion term, so can put a state that dispersion binds, as it does a large adsorbed molecule, far too high. VASP 6.6.1 repeated r²SCAN+rVV10's single points, with its own PAW datasets and a cutoff of 600 eV.", "search": "Paths were searched with the potential PET-MAD (PET-MAD-S 1.6, learned from r²SCAN without spin), with D3(BJ) added. From 11 choices of reacting atoms it relaxed 80 poses with the bonds half made, tried to climb from 15 of them to saddles, and drove the bonds from 10 other starts, and found 10 paths, repeats included. The choices were of these sorts: over two bonded atoms; over two atoms that aren't bonded. One of the lowest paths was then tried in DFT. A lower path, or another reaction altogether, may exist. Any barrier between the gas and the path's start wasn't searched for in DFT. Beside those counts, a second search from 33 new starts, with another learned potential, offered DFT no further path.", "zero_point_terms": "They are harmonic, from the vibrations of 10 atoms at and around the reacting bonds, with all the others held."}, "known_errors": ["This sort of step hasn't been checked against measurements. Where 17 saddles from the same search were set against experiments, mostly for small molecules on silicon and metals, r²SCAN+rVV10's energy from the gas was off by 0.38 eV on average (70% of their mean size), and too low in 16.", "In a random 44 steps with a whole barrier, a harder search from another seed moved that by a mean 0.04 eV (3%), and lowered no highest saddle by over 0.05 eV, but in two it found only a barrier 0.3 or 0.5 eV (5 or 48%) higher. Of eight with a partial or stray path, it lowered one by 1.05 eV (75% of those barriers' mean). Of 11 with no barrier, it gave a saddle in one. ", "Energies are electronic ones, extrapolated to no smearing, with no zero-point, thermal or entropy terms and no spin–orbit coupling. They hold for this slab and coverage, and the slab's size wasn't varied for this case."], "reacting_bonds": {"mechanism_searched": "The molecule's Br is drawn towards In, but may end elsewhere. Its H is drawn towards O, but may end elsewhere.", "site_and_mechanism": "over two bonded atoms", "bonds_to_break": ["Br121–H122"], "pairs_that_the_search_drew_together": ["In103–Br121", "O118–H122"]}, "outcome": "No barrier was found along this path. DFT followed it downhill to the reacted state. It starts 0.30 eV below the reactants apart, with the gas's nearest atom 2.4 Å from one of the surface's.", "values": [{"quantity": "barrier from the path's start to its end", "definition": "No saddle was found, in r²SCAN+rVV10. The other methods didn't test that.", "eV": {"r²SCAN+rVV10": 0.0}}, {"quantity": "reaction energy", "definition": "The energy of the path's end less that of the reactants apart. It's negative where the step releases energy. The product is the minimum in which this path ends, and may not be the lowest.", "eV": {"r²SCAN+rVV10": -3.06, "HSE06-D3(BJ)": -3.1, "rev-vdW-DF2": -2.66, "RPBE": -2.07, "ωB97M-V": -3.11, "r²SCAN+rVV10 in VASP": -3.04}, "agreement": "The slab's 4 methods with dispersion agree on the sign, and span 0.45 eV, or 15% of r²SCAN+rVV10's value. RPBE, without dispersion, has the same sign as r²SCAN+rVV10.", "zero_point_term_to_add_eV": {"r²SCAN+rVV10": 0.16}}], "notes": ["A separate search over sites and conformers found no product of this equation alone that lies more than 0.05 eV below this path's."], "states": {"about": "All of these are r²SCAN+rVV10's, unless a key names another method. An atom's number is its place in the cell, and a bonded neighbour is any atom within about 1.3 times the sum of the covalent radii, which at a saddle can be a mere contact. Energies count from the surface before the step, with any arriving gas far away. Stiff vibrations are the harmonic ones above 1300 cm⁻¹, of the atoms around the reacting bonds alone. A slab's gap and edges are those of the whole thin slab at its k-points, surface states and underside included, so they aren't the material's own. Where a molecule has no bound empty level, its LUMO is a state of its box. The dipole is the whole cell's, and is positive where its positive end is on top.", "in_order": [{"state": "the surface before the step", "is": "a minimum", "bonded_neighbours_Å": {"In103": "O118 2.11, O83 2.14, O115 2.15, O85 2.15, O88 2.17", "O118": "In103 2.11, In95 2.15, In100 2.15"}, "bader_charges_e": {"In103": 1.89, "O118": -1.24}, "gap_eV": {"r²SCAN+rVV10": 1.42, "HSE06-D3(BJ)": 2.39}, "band_edges_from_the_vacuum_eV": {"r²SCAN+rVV10": {"highest_filled": -6.51, "lowest_empty": -5.09}, "HSE06-D3(BJ)": {"highest_filled": -7.19, "lowest_empty": -4.8}}, "dipole_e_Å": 0.0}, {"state": "the arriving gas", "is": "a molecule of HBr", "lengths_Å": {"Br121–H122": 1.42}, "stiff_vibrations_per_cm": [2637], "bonded_neighbours_Å": {"Br121": "H122 1.42", "H122": "Br121 1.42"}, "bader_charges_e": {"Br121": -0.13, "H122": 0.13}, "homo_lumo_gap_eV": {"r²SCAN+rVV10": 6.8, "HSE06-D3(BJ)": 7.31}}, {"state": "the path's start", "is": "no minimum, but the point from which DFT's free relaxation began, as the potential's search placed it", "energy_eV": -0.3, "lengths_Å": {"Br121–H122": 1.43, "In103–Br121": 4.45, "O118–H122": 2.39}}, {"state": "the path's end", "is": "a minimum", "energy_eV": -3.06, "lengths_Å": {"Br121–H122": 3.5, "In103–Br121": 2.81, "O118–H122": 0.96}, "stiff_vibrations_per_cm": [3796], "bonded_neighbours_Å": {"In103": "O88 2.13, O85 2.14, O115 2.14, O83 2.18, O118 2.29, Br121 2.81", "O118": "H122 0.96, In100 2.27, In103 2.29, In95 2.33", "Br121": "In103 2.81, In99 2.98, In97 3.20", "H122": "O118 0.96"}, "bader_charges_e": {"In103": 1.92, "O118": -1.26, "Br121": -0.63, "H122": 0.59, "sum over the atoms from the gas": -0.04}, "gap_eV": {"r²SCAN+rVV10": 1.44, "HSE06-D3(BJ)": 2.43}, "dipole_e_Å": 0.02, "other_bonds_since_the_reactants": "In97–Br121 and In99–Br121 formed"}]}, "structures": {"about": "Positions in Å of the reacting groups and the atoms that hold them, with the vacuum along +z. The minima and saddles are r²SCAN+rVV10's. The slab is periodic in its plane, so two bonded atoms may be printed a cell apart.", "the path's start": "O83 12.72 0.96 11.89; O85 10.67 -1.71 12.11; O88 9.04 0.70 12.36; In95 12.51 -2.78 12.88; In97 9.25 -3.30 12.62; In99 7.05 0.09 12.85; In100 14.32 0.01 13.17; In103 11.05 0.21 13.00; O115 10.90 2.27 13.57; O118 12.54 -0.91 14.01; Br121 11.71 0.55 17.39; H122 12.27 -0.08 16.23", "the path's end": "O83 12.66 0.88 11.96; O85 10.77 -1.71 12.10; O88 9.05 0.76 12.21; In95 12.52 -2.90 12.74; In97 9.26 -3.23 12.69; In99 7.15 0.03 12.92; In100 14.38 0.04 13.05; In103 10.91 0.19 13.07; O115 10.88 2.26 13.61; O118 12.62 -0.98 14.05; Br121 9.13 -0.95 14.93; H122 12.63 -1.07 15.01"}, "run_times": ["search for the step's paths with the learned potential PET-MAD and D3(BJ) (122 atoms): 1,259 s on 16 vCPUs (Intel Xeon).", "starts for a second search with the learned potential PET-MAD and D3(BJ) (122 atoms): 208 s on 8 vCPUs (Intel Xeon).", "searches for saddles and their ends with a learned potential, and not DFT (122 atoms): 19 s on one shared H100.", "r²SCAN+rVV10 relaxation in our DFT code, with the learned potential PET-MAD choosing the steps, 3 runs (120 to 122 atoms): 57 to 135 s each on 16 vCPUs (AMD EPYC, Intel Xeon).", "r²SCAN+rVV10 single point in our DFT code, with a search for lower electronic states, 5 runs (120 to 122 atoms): 75 to 257 s each on 16 vCPUs (AMD EPYC, Intel Xeon).", "r²SCAN+rVV10 relaxation of a molecule in our DFT code, with the learned potential PET-MAD choosing the steps (2 atoms): 13 s on 8 vCPUs (AMD EPYC).", "r²SCAN+rVV10 single point of a molecule in our DFT code, with a search for lower electronic states (2 atoms): 16 s on 8 vCPUs (AMD EPYC).", "r²SCAN+rVV10 search for saddles and their ends in our DFT code, with the learned potential PET-MAD choosing the steps (122 atoms): 619 s on 16 vCPUs (Intel Xeon).", "search for the lowest product with the learned potential PET-MAD and D3(BJ) (122 atoms): 380 s on 16 vCPUs (AMD EPYC).", "rev-vdW-DF2 single point of a molecule in our DFT code, with a search for lower electronic states (2 atoms): 11 s on 8 vCPUs (AMD EPYC).", "RPBE single point of a molecule in our DFT code, with a search for lower electronic states (2 atoms): 6 s on 8 vCPUs (AMD EPYC).", "HSE06-D3(BJ) single point of a molecule in our DFT code, with a search for lower electronic states (2 atoms): 13 s on 8 vCPUs (AMD EPYC).", "ωB97M-V single point of a molecule in our DFT code, with a search for lower electronic states (2 atoms): 33 s on 8 vCPUs (AMD EPYC).", "rev-vdW-DF2 single point in our DFT code, with a search for lower electronic states, 2 runs (120 to 122 atoms): 67 to 68 s each on 16 vCPUs (AMD EPYC).", "RPBE single point in our DFT code, with a search for lower electronic states, 2 runs (120 to 122 atoms): 33 to 75 s each on 16 vCPUs (AMD EPYC, Intel Xeon).", "HSE06-D3(BJ) single point in our DFT code, with a search for lower electronic states, 2 runs (120 to 122 atoms): 540 to 735 s each on 16 vCPUs (AMD EPYC, Intel Xeon).", "ωB97M-V single point in our DFT code, with a search for lower electronic states, 2 runs (120 to 122 atoms): 3,627 to 4,611 s each on 16 vCPUs (Intel Xeon).", "r²SCAN+rVV10 force constants by finite differences in our DFT code, 2 runs (120 to 122 atoms): 1,019 to 1,029 s each on 16 vCPUs (AMD EPYC, Intel Xeon).", "r²SCAN+rVV10 force constants by finite differences in our DFT code (2 atoms): 20 s on 8 vCPUs (AMD EPYC)."]}